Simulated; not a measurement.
{"formula": "CaTbMo2O8", "space_group": "I-4", "property": "effective masses", "method": {"name": "r²SCAN+U without spin–orbit coupling or phonons, as the bare bands' conductivity masses, averaged over each edge's carriers at 300 K", "program": "Our DFT code and BoltzTraP2 26.3.1"}, "notes": ["A carrier's mass is the harmonic mean over directions.", "The distance to the next band is the least at one k-point, among the states within 0.1 eV of the edge.", "The masses are averaged over magnetic domains.", "Real 4f levels, which are left out, can lie within the gap, and then take the place of a band edge.", "The moments are held in their order, which a real crystal may have lost at 300 K. Another order, even of nearly the same energy, can halve or double a heavy mass.", "Values are capped at 50 mₑ. A heavier mass is only rough, and the interpolation's noise can make it far too light.", "These masses can depend strongly on the U, and with the same U two codes differed by a quarter in one of our tests. Real carriers in such a crystal may hop as small polarons, which are left out.", "The remaining notes are on the crystal's structure and ground state.", "Tb is calculated as trivalent, with its 4f electrons held in the core, so their moment and levels are left out. Its PAW file is pslibrary's, regenerated with an added f projector that was set by agreement with VASP.", "Tb's filled 4f level can really lie above the anions' bands, and narrow the gap greatly.", "The gap in r²SCAN+U may be too narrow, but a U on Mo or W can also open a gap in a crystal that is really a metal.", "r²SCAN+U can choose the wrong magnetic order, or give one to a crystal that really has none.", "A U can give moments to a compound with one d electron that really has none, as it does the metal SrVO₃, and VO₂, whose ions really pair."], "caution": "Some of these results are doubtful; see the notes after them.", "structure": {"cell": {"a": 5.204, "c": 11.244}, "sites": [["Ca", "2a", 0, 0, 0], ["Tb", "2c", 0, 0.5, 0.25], ["Mo", "2b", 0, 0, 0.5], ["Mo", "2d", 0, 0.5, 0.75], ["O", "8g", 0.158, 0.2412, 0.4148], ["O", "8g", 0.1712, 0.7567, 0.8313]], "relaxed_in": "r²SCAN+U (U = 2.7 eV on Mo)", "starting_structure": "a calculated one from the Alexandria database"}, "values": {"electron_mass_mₑ": 5.5, "electron_masses_by_direction_mₑ": {"in the ab plane": 4.2, "along c": 17}, "electron_density_of_states_mass_mₑ": 8.4, "effective_density_of_conduction_states_at_300_K_per_cm3": 6.1e+20, "distance_to_the_next_conduction_band_of_its_spin_eV": 0.02, "hole_mass_mₑ": "over 50", "hole_density_of_states_mass_mₑ": 24, "effective_density_of_valence_states_at_300_K_per_cm3": 2.9e+21, "distance_to_the_next_valence_band_of_its_spin_eV": 2.36}, "ground_state": {"method": "r²SCAN+U", "program": "our DFT code", "energy_above_hull_meV_per_atom": 28, "magnetic_order_without_4f_moments": "antiferromagnetic"}, "notes_on_the_results": {"notes": ["Holes: 110 mₑ in all directions. Their density-of-states mass, with all bands and valleys, is 23.7 mₑ. At the edge's own wavevector, the next band of its spin lies 2.62 eV lower. Among the states within 0.1 eV of the edge, that vertical distance falls to about 2.36 eV.", "The magnetic cell is twice as large as the crystal's primitive cell. That folds the bands, so the next band can be the same one, brought from another wavevector."], "on_the_method": {"known_error": "We have no test on magnets or on bands as narrow as its electrons' and holes', whose masses depend strongly on the functional and the U, and whose real carriers often hop as small polarons."}}, "run_times": {"this_property": ["Our DFT code, r²SCAN+U single point with band energies, 4 runs (24 atoms, 128 k-points, spin-polarised): from 52 s (bands at 98 k-points) to 1.9 min (bands at 320 k-points) on 16 vCPUs (AMD EPYC), summing to 6.3 min.", "BoltzTraP2, band interpolation and Boltzmann transport (24 atoms, 12 bands, 354 irreducible k-points): 5 s on 4 vCPUs (AMD EPYC).", "Together these used 1.7 vCPU-hours."]}}